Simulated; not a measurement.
{"material": "amorphous In₇₆Sn₁₇Hf₇ oxide", "nominal_atomic_percent": {"Hf": 2.67, "In": 29.01, "O": 61.83, "Sn": 6.49}, "how_its_cells_were_made": "The learned potential PET-MAD-S 1.6 cooled 6 melts of about 99 atoms (starting temperature 3300 to 3600 K) at 72 to 660 K/ps, with its pressure corrected to DFT's, to 45% of their starting temperature, and then to 300 K in a few ps. VASP, in r²SCAN+rVV10 without spin, then relaxed each glass's atoms and volume at 0 K. Springs kept the hot anions from pairing. So fast a quench leaves more disorder than a real glass has, and the composition may really crystallise or unmix.", "cell": "Number 3 of 6. One cell's values scatter about the glass's.", "atoms_in_the_cell": {"Hf": 3, "In": 28, "O": 60, "Sn": 6}, "structure": {"method": "A learned potential's quench, last relaxed in r²SCAN+rVV10 by our DFT code.", "cubic_cell_side_angstrom": 10.927, "positions_angstrom": {"Hf": [[2.05, 2.95, 8.14], [0.7, 5.83, 10.14], [0.91, 8.23, 1.6]], "In": [[8.17, 3.01, 5.26], [6.27, 6.98, 1.67], [8.9, 8.83, 2.64], [6.68, 0.44, 4.19], [9.76, 0.19, 9.12], [6.23, 7.83, 7.74], [4.13, 10.84, 8.57], [5.54, 8.6, 4.46], [9.54, 5.16, 2.47], [8.64, 6.77, 10.57], [10.48, 0.71, 3.27], [7.06, 6.02, 4.94], [2.52, 2.02, 2.25], [0.64, 7.48, 4.71], [3.38, 7.79, 9.99], [2.68, 9.96, 4.39], [7.92, 2.9, 8.84], [4.89, 3.07, 6.6], [1.61, 10.83, 10.3], [1.85, 3.83, 4.64], [0.09, 1.09, 6.36], [0.93, 8.74, 7.86], [9.04, 8.87, 6.25], [6.97, 9.89, 10.44], [3.13, 6.5, 6.7], [5.41, 5.23, 9.36], [7.88, 1.45, 1.36], [9.43, 5.73, 7.23]], "O": [[3.33, 4.41, 7.31], [0.92, 2.39, 3.51], [4.44, 6.86, 8.36], [3.83, 2.93, 4.66], [3.64, 1.76, 7.73], [5.0, 9.19, 10.41], [8.71, 3.87, 7.08], [8.2, 10.83, 2.87], [3.07, 0.06, 2.52], [5.93, 0.36, 1.03], [7.88, 7.05, 6.56], [7.73, 9.36, 8.41], [7.29, 9.85, 5.59], [10.61, 6.94, 2.81], [2.64, 9.51, 8.84], [8.57, 0.12, 10.82], [10.62, 7.32, 0.18], [5.12, 5.31, 2.62], [1.0, 0.07, 4.81], [0.98, 3.02, 6.47], [10.75, 9.85, 1.99], [6.99, 2.84, 10.86], [7.75, 8.36, 0.83], [6.96, 2.35, 3.28], [3.63, 0.72, 10.61], [4.84, 6.39, 0.18], [2.42, 4.18, 2.39], [6.41, 1.58, 6.01], [0.07, 9.58, 9.73], [9.71, 2.36, 9.71], [8.46, 1.15, 7.75], [2.48, 9.16, 0.57], [2.22, 8.43, 6.09], [8.81, 4.87, 4.38], [1.02, 1.18, 8.51], [6.08, 3.66, 8.24], [7.21, 7.57, 3.56], [7.06, 6.53, 9.23], [2.23, 6.45, 0.53], [10.76, 4.72, 0.87], [1.26, 3.87, 9.78], [4.76, 10.47, 4.53], [1.73, 6.86, 8.71], [9.65, 2.35, 1.9], [9.93, 8.87, 4.44], [5.21, 7.01, 5.74], [6.01, 0.78, 9.14], [2.0, 8.29, 3.29], [4.53, 2.61, 1.78], [1.18, 1.46, 0.7], [9.43, 1.42, 5.0], [5.27, 9.69, 7.29], [4.99, 8.57, 2.36], [10.58, 7.35, 6.71], [10.38, 10.17, 7.18], [1.77, 5.77, 5.23], [4.14, 3.84, 10.43], [7.91, 5.66, 1.28], [6.21, 4.16, 5.16], [9.83, 5.63, 9.22]], "Sn": [[6.87, 0.04, 7.31], [3.63, 5.06, 1.14], [10.81, 2.87, 0.29], [4.25, 10.06, 1.23], [5.3, 3.5, 3.42], [5.17, 2.04, 10.8]]}}, "density": {"method": "The volume that VASP's r²SCAN+rVV10 gave after the learned potential's quench.", "known_error": "It was 4% from the measured density (root mean square) in 45 oxide glasses and dense films.", "g_per_cm3": 6.9}, "thermal_conductivity": {"method": "Calculated by the harmonic theory of Allen and Feldman, in r²SCAN+rVV10 without spin, by our plane-wave PAW DFT code. That relaxed the cell's atoms again at its volume, to 0.003 eV/Å, and found its force constants by perturbation theory, at 500 eV and Γ. They were interpolated to 4×4×4 wavevectors, with the long-ranged forces of the Born charges. A mode's diffusivity sums its couplings to the others by the heat flux, and we gave that sum's delta function a Gaussian's standard deviation of 1 meV, which is four spacings of the lower half of the modes. The modes have Bose–Einstein statistics, and the structure is frozen at every temperature. Anharmonicity, the long free paths of sound waves, any electrons' heat and a film's interfaces are left out.", "known_error": "It usually reads low, and it failed its check on films. For about 55 bulk oxide glasses at room temperature, it gave a median 0.8 of the measured value, and 0.65 to 1.1 for eight in ten. About a quarter of those were measured as diffusivities, which we multiplied by our own heat capacities. For 19 oxide and nitride films the median was 0.8 too, but that range was 0.5 to 1.6, and it predicted the changes between one laboratory's films no better than assuming none. In–Zn and In–Ga–Zn oxides read 0.45 to 0.75, and no oxide of Hf or Zr could be checked. Other temperatures are nearly unchecked, and the cold values can be much lower still, as Si₃N₄'s was at 100 K.", "at_300_k_w_per_m_k": 0.756, "along_x_y_and_z_at_300_k_w_per_m_k": [0.775, 0.742, 0.751], "by_temperature_w_per_m_k": {"100 K": 0.426, "150 K": 0.557, "200 K": 0.649, "250 K": 0.712, "300 K": 0.756, "400 K": 0.809, "500 K": 0.838, "600 K": 0.855}}, "dielectric_response": {"method": "Perturbation theory in r²SCAN+rVV10 by our DFT code, on a shifted 2×2×2 mesh, with the ions' part from the harmonic modes at Γ. One soft mode can dominate that part in a cell.", "known_error": "These weren't themselves checked against measurements. In 356 oxide cells both constants were a median 2% above those of a method in VASP, whose static constant erred by about 25% against measured oxides. That one was 1.6 to 1.8 times too high for five of nine films with much La or Zr, and only 0.4 to 0.6 of the four highest measured constants, those of Nb₂O₅, SrTa₂O₆, LaLuO₃ and a bismuth borate.", "electronic_dielectric_constant": 4.38, "static_dielectric_constant": 15.7, "mean_born_charges_e": {"Hf": 4.94, "In": 3.28, "O": -2.17, "Sn": 3.9}}, "notes_on_the_results": {"remarks": ["3 of the 6 melts showed Bragg peaks at first, and ended amorphous only when cooled again, faster."]}, "run_times": ["r²SCAN+rVV10 relaxation, perturbation theory with a field and Allen–Feldman sums in our DFT code (97 atoms): 662 s on 16 vCPUs (AMD EPYC)."]}